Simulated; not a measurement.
{"formula": "Ca2Fe3O8", "space_group": "P-1", "property": "vacancy", "of": {"defect": "O vacancy", "site": ["O", "2i", 0.3872, 0.1674, 0.2171], "charge": 0}, "method": {"name": "r²SCAN+U (U = 2.5 eV on Fe) supercell, relaxed in a fixed cell", "program": "dft", "known_error": ""}, "notes": ["It is in an antiferromagnetic supercell of 104 atoms that repeats every 10.0 Å.", "With a U, the energy of elemental O has a shift that is fitted to measured formation enthalpies.", "Only the neutral defect was calculated, though in a crystal with a gap a charged one may cost less.", "An element's sites are numbered in the order in which the structure lists them.", "The remaining notes are on the crystal's structure and ground state.", "In our tests on oxides, the gap in r²SCAN with a U missed measured ones by 0.5 eV on average, and was about as often too wide as too narrow.", "r²SCAN+U can choose the wrong magnetic order, or give one to a crystal that really has none."], "caution": "Some of these results are doubtful; see the notes after them.", "values": {"formation_energy_with_its_atom_put_in_its_element_eV": 1.26, "element_as": "O₂'s fitted energy", "change_of_net_moment_muB": 0.0}, "structure": {"cell": {"a": 4.946, "b": 6.237, "c": 6.28, "alpha": 118.71, "beta": 107.32, "gamma": 93.69}, "sites": [["Ca", "2i", 0.1603, 0.7292, 0.4462], ["Fe", "1a", 0, 0, 0], ["Fe", "2i", 0.4898, 0.288, 0.0242], ["O", "2i", 0.0971, 0.1014, 0.7905], ["O", "2i", 0.1312, 0.6707, 0.7983], ["O", "2i", 0.3872, 0.1674, 0.2171], ["O", "2i", 0.4591, 0.6433, 0.211]], "relaxed_in": "r²SCAN+U (U = 2.5 eV on Fe)", "starting_structure": "a calculated one from the Materials Project"}, "ground_state": {"method": "r²SCAN+U", "program": "dft", "energy_above_hull_meV_per_atom": 40, "magnetic_order": "antiferromagnetic"}, "notes_on_the_results": {"notes": ["Of the sites that DFT relaxed, the cheapest is O3.", "Relaxing moves the nearest atoms: 2 Fe by 0.17 to 0.28 Å outwards.", "The crystal's gap in r²SCAN+U is 1.00 eV, and the vacancy leaves no level deep in it, and no free electrons or holes. Its filled levels lie up to about 0.1 eV above the valence band, so any electrons that it frees lie there or lower.", "Taken as a simple anion's, the vacancy frees two electrons. A U can hold them on single atoms, so relaxations were started with them on chosen atoms, and with none chosen. In the lowest, they go partly to 2 Fe at 1.9 Å from the empty site. The moment within those atoms' spheres is 3.6 to 3.8 μB, against 3.2 to 3.3 in the crystal. Every start ended in that state. Other placements may be lower.", "A learned potential (PET-OMat) gave DFT its first guesses, and found no other low minimum by pushing the atoms around this vacancy. Also relaxed: O4, 0.10 eV higher (its largest move is Fe's 0.47 Å, its shortest new contact is Fe–O at 2.00 Å and its highest filled level lies about 0.4 eV above the valence band); O2, 0.17 eV higher (its largest move is O's 0.66 Å, its shortest new contact is Fe–O at 2.00 Å and its highest filled level lies about 0.4 eV above the valence band); O1, 0.37 eV higher (its largest move is O's 0.42 Å and its shortest new contact is Ca–O at 2.76 Å).", "The crystal lies above a mixture that has elemental O, so O's chemical potential in it may be above the element's, which would raise the energy by as much."]}, "run_times": {"this_property": ["The learned potential PET-OMat, relaxations of a supercell with a vacancy (103 atoms, 4 defect positions): 2.5 min on 16 vCPUs (AMD EPYC).", "r²SCAN+U relaxation in a fixed cell, 13 runs (8 k-points, spin-polarised): from 2.2 min (103 atoms, 6 steps) to 5.9 min (103 atoms, 11 steps) on 16 vCPUs (AMD EPYC), summing to 44 min.", "r²SCAN+U single point, 4 runs (spin-polarised): from 11 s (26 atoms, 32 k-points) to 2.8 min (103 atoms, 18 k-points) on 16 vCPUs (AMD EPYC), summing to 5.7 min.", "Together these used 14 vCPU-hours.", "Its runs, timed or not, include those on the perfect crystal, but not any shared ones behind its element's energy."]}}